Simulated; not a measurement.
{"defect": "a dangling bond on O, backed by one Si", "passivant": "H", "place": "7.4 Å into the amorphous SiO₂ from interface 1, Si(001) under SiO₂", "stack": "SiO₂ on Si(001) (model 4)", "series": ["H on the dangling bonds in a stack of SiO₂ on Si(001) (model 4)"], "model": "The clean cell has 280 atoms and is 11.5 × 11.5 Å in the plane. It repeats 18 Å of Si and 16 Å of amorphous SiO₂, with no vacuum. In the plane the Si has r²SCAN's lattice constant (a = 5.444 Å). The film is one small, fully bonded network of about 2.2 g/cm³, which stands in for the glass. The channel's atoms with one, two and three bonds to O number 1, 5 and 6 at interface 1, and 3, 2 and 6 at interface 2. The cell is one of 48 networks that were annealed by switching bonds under a model of springs, with six H atoms on chosen sorts of site. The learned potential PET-MAD relaxed the lowest, and r²SCAN chose among eight for a low energy, a clean gap, a small field in the channel and a usual density. The cell was aged until 47 anneals and pushes with PET-MAD proposed nothing that r²SCAN put 0.01 eV lower. r²SCAN then relaxed its atoms and its period. A real interface has many local structures, and this is only one.", "method": "Plane-wave PAW DFT in our DFT code, with waves that fade out about a cutoff of 510 eV and end at 561, the one k-point (¼, ¼, ¼) and 0.01 eV of Gaussian smearing. The meta-GGA r²SCAN and the screened hybrid HSE06 each relaxed all the atoms, at a fixed lattice. The learned potential PET-MAD, which knows no charge, relaxed 10 starts of the bare defect and 12 with the passivant, and proposed their forms. Rough neutral single points, and then the relaxed states' orbitals, suggested which charges could be stable with the Fermi level between about -1.6 and 2.7 eV on HSE06's scale below. No charge past ±4 was tried, nor past ±2 in a cell that differs from the clean one only by an O atom or an added H. r²SCAN relaxed the likeliest forms, and any that were built by rule, with the charge +1, 0 or −1 when bare and 0 with the passivant. In each charge that the passivated one held, it also relaxed any new form among the lowest two that another learned potential found from those forms and 32 or more distortions. HSE06 relaxed the lowest of them, and further starts. Each charge's lowest state was then solved again with a free spin and a search for lower electronic states. A charge counts only if it stays at the defect, and its periodic images are removed by this study's own solution of Komsa and Pasquarello's model for layered dielectrics. The single points are only of the charges that HSE06 holds. So small a cell can't show a shallow level. A layer's band edges are calculated apart, in the same functional on a k-mesh, and lined up by the potential at its inner atoms. They are the bulk material's, and lack a thin layer's confinement, though a monolayer's are those of the lone sheet. A crystal's have r²SCAN's shift from spin–orbit coupling, which nothing else has, and a glass's lie in the tails of its bands. No energy has vibrations or temperature.", "known_errors": "Against 10 measured activation energies of H₂'s reaction with dangling bonds and of the H's loss, with zero-point terms, HSE06 was 0.35 eV off on average (16% of their size). That missed our marks, but beat predicting no change between like cases. The others' mean misses were: HISS 0.36 eV (17%), r²SCAN 0.39 eV (18%). At the Si and Ge of a channel, its barriers counted from H₂ in the gas were on average 0.33 eV too low (21%), and its energies to free an H atom 0.48 eV too high (18%). Some of the measured barriers count from H₂ dissolved in the oxide, which could move that first error by 0.1 eV (6%) either way. Those are all in Si, SiGe, SiC or SiO₂, and no other material's, passivant's or step's energy was checked. r²SCAN's anharmonic X–H stretches were on average 2.6% from 12 measured ones, some of them on free surfaces. That failed our check, as it did no better between like cases than predicting no change. Against 10 measured levels of dangling bonds at Si and SiC under SiO₂, HSE06 was 0.58 eV off on average (28% of the gap). That failed our check, as it did no better between like cases than predicting no change. On Si its +1/0 levels were on average 0.31 eV too low (28%), and its 0/−1 levels 0.13 eV too high (12%). On SiC those of a C adatom over a second-layer C, which may not be the measured centre, were 2.01 eV too high (62%). Against 46 measured levels of main-group defects in bulk crystals, placed in the middle of such stacks' channels, HSE06 gave a value for 43, and was 0.13 eV off on average (7% of the gap). That missed our marks, but beat predicting no change between like cases. Against 24 measured levels of transition metals placed likewise, HSE06 was 0.18 eV off on average (13% of the gap). That passed our check. Against 9 measured levels in insulators, which are less surely assigned, HSE06 gave a value for 7, and was 0.54 eV off on average (8% of the insulator's calculated gap), mostly too low. That missed our marks, but beat predicting no change between like cases. Against 36 measured valence offsets at insulators, HSE06 was 0.73 eV off on average (36% of their size), mostly too low. That missed our marks, but beat predicting no change between like cases. HSE06's isotropic hyperfine couplings were a median of 22% from 9 measured ones. That missed our marks, but beat predicting no change between like cases. This stack's HSE06 barrier for holes from Si into amorphous SiO₂, as a mean over its interfaces, is 0.81 eV (18%) under the median of 4 laboratories' measurements. This stack's HSE06 barrier for electrons from the valence edge of Si into amorphous SiO₂, as a mean over its interfaces, is 0.43 eV (10%) under the median of 2 laboratories' measurements. A 4×4 k-mesh moved r²SCAN's formation energies of seven defects by up to 0.03 eV (about 1%) in a stack on Si that is 12 Å wide, and a Si vacancy's by 0.18 eV (about 5%) in one of 11 Å. The search for forms had one round unless the method says two, and it can miss a lower one, above all in a glass. After one round, a harder search put some charge over 0.1 eV lower in r²SCAN in 18 of 70 random defects, by 0.55 eV on average (19% of those formation energies) and up to 1.3. After two, a third round did so in 8 of 50 others, by 0.47 eV on average (23% of those formation energies) and up to 1.0. A state with fewer than two unpaired electrons had our DFT code's light search for lower electronic states, and its standard one lowered none of 180 such states. In 139 defects, VASP's r²SCAN levels on the same structures differed by 0.02 eV on average (0.8% of the first layer's HSE06 gap). In 73 cases drawn at random, a wider search from another seed found a passivated form over 0.1 eV lower in r²SCAN for 21, by up to 3.44 eV (74% of its binding energy). In 69 cases, VASP's r²SCAN binding energy on the same structures differed by 0.03 eV on average (0.5%).", "notes": ["The passivated site is the clean stack's own, which was built round this H.", "In each charge the search preferred forms in which the passivant stays as a cap on that atom. One with other bonds can be lower.", "The lone interstitial: In HSE06's charge +1 it brings the new bond O129–H281.", "Bare: The defect may have further levels in its own layer's wider gap, since a charge whose orbital lies in the bands of Si can't be kept on it here.", "With the passivant: No other charge was run, as no form had an orbital at the defect that could take one in that range. This cell can't show a shallow level.", "With the passivant: The defect may have further levels in its own layer's wider gap, since a charge whose orbital lies in the bands of Si can't be kept on it here."], "conventions": "Edges, levels and orbitals count from each functional's own valence edge of Si, where that layer comes nearest to the bare defect, though a lone interstitial inside that layer counts from the edge at its own place. A built-in field makes that edge vary with depth, which moves any energy that changes the charge. A binding energy is what it takes to remove the passivant, and a reaction energy is negative where passivation gives energy off. An energy at an edge or at mid-gap has the Fermi level there in Si, and each defect in its lowest held charge. Atoms keep their numbers in the clean stack, added ones follow those, and z runs across the layers. Each near atom is at its periodic image nearest the defect, so a bond may cross the cell's edge. An IAO charge is an atom's charge in our DFT code's intrinsic atomic orbitals.", "band_edges_eV": {"HSE06": {"Si": {"valence": 0.0, "conduction": 1.13}, "amorphous SiO₂": {"valence": -3.58, "conduction": 3.89}}, "HISS": {"Si": {"valence": 0.0, "conduction": 1.41}, "amorphous SiO₂": {"valence": -4.07, "conduction": 4.48}}, "TASK": {"Si": {"valence": 0.0, "conduction": 1.0}, "amorphous SiO₂": {"valence": -3.4, "conduction": 5.09}}, "r²SCAN": {"Si": {"valence": 0.0, "conduction": 0.76}, "amorphous SiO₂": {"valence": -2.99, "conduction": 3.38}}, "G₀W₀ from HSE06, in the bulk crystal, on HSE06's scale, with no like correction to the defect's levels": {"known_error": "G₀W₀'s edges aren't shown to be better than the hybrids'. It has no vertex terms or vibrations, its gap of Si is 1.41 eV, or 26% over the 1.12 measured at room temperature, and a start from r²SCAN made seven crystals' gaps 6 to 15% narrower.", "Si": {"valence": -0.55, "conduction": 0.86}}}, "binding_energy_eV": {"against a free H atom": {"with both in charge 0": {"HSE06": 5.53, "HISS": 5.56}, "at the valence edge": {"HSE06": 5.53, "HISS": 5.56, "r²SCAN": 5.21}, "at mid-gap": {"HSE06": 4.98, "HISS": 5.16, "r²SCAN": 4.84}, "at the conduction edge": {"HSE06": 4.42, "HISS": 4.46, "r²SCAN": 4.46}}, "against interstitial H, as found at one place 4.5 Å into the amorphous SiO₂": {"at the valence edge, where HSE06 gives that the charge +1": {"HSE06": 3.67, "r²SCAN": 3.63}, "at mid-gap, where HSE06 gives that the charge +1": {"HSE06": 3.68, "r²SCAN": 3.63}, "at the conduction edge, where HSE06 gives that the charge +1": {"HSE06": 3.68, "r²SCAN": 3.63}}}, "reaction_energy_at_mid-gap_eV": {"exchanging atoms with H₂ molecules": {"HSE06": -2.72, "HISS": -2.9, "r²SCAN": -2.5}}, "effect on the gap of Si": {"bare, it has a deep level in the gap; with the passivant, it is neutral across the gap": ["HSE06", "HISS"], "bare, it has the charge −1 across the gap, as a fixed charge or an ionised acceptor; with the passivant, it is neutral across the gap": ["r²SCAN"]}, "lowest_held_charges_as_the_Fermi_level_rises_through_that_gap": {"bare": {"HSE06": ["0", "−1"], "HISS": ["0", "−1"], "TASK": ["−1"], "r²SCAN": ["−1"]}, "passivated": {"HSE06": ["0"], "HISS": ["0"], "r²SCAN": ["0"]}}, "charge_transition_levels_eV": {"bare": {"0/−1": {"HSE06": 0.01, "HISS": 0.31, "TASK": -0.43}}, "passivated": "No deep level was found."}, "agreement_of_the_functionals": {"spread_of_the_binding_energy_at_mid-gap": "0.32 eV, or 6% of HSE06's binding energy", "all_give_the_reaction_with_the_elements_one_sign": true, "all_give_one_effect_on_the_gap": false}, "bare_at_mid-gap_in_HSE06": [{"charge": "−1", "net_spin_moment_mu_B": 0, "atoms": [{"atom": "O125", "bonds_angstrom": {"Si142": 1.526}, "iao_charge": -1.04, "iao_charge_in_the_clean_stack": -0.85}], "largest_move_of_a_host_atom_angstrom": {"within 5 Å": 0.16, "beyond": 0.36}, "localised_orbitals": [{"eV": -1.46, "spin": "both", "filling": 1.0, "share_on_the_near_atoms": 0.98, "largest_shares": {"O125": 0.74}}, {"eV": 0.12, "spin": "both", "filling": 1.0, "share_on_the_near_atoms": 0.99, "largest_shares": {"O125": 0.84}}, {"eV": 0.15, "spin": "both", "filling": 1.0, "share_on_the_near_atoms": 0.99, "largest_shares": {"O125": 0.84}}], "included_correction_for_periodic_images_eV": 0.12}], "passivated_in_HSE06": [{"charge": "0", "net_spin_moment_mu_B": 0, "atoms": [{"atom": "O125", "bonds_angstrom": {"H126": 0.961, "Si142": 1.604}, "bond_angles_degrees": [120.6], "iao_charge": -0.85, "iao_charge_in_the_clean_stack": -0.85}, {"atom": "H126", "bonds_angstrom": {"O125": 0.961}, "iao_charge": 0.41, "iao_charge_in_the_clean_stack": 0.41}], "distances_across_the_defect_angstrom": {"O125–H126": 0.96}, "largest_move_of_a_host_atom_angstrom": {"within 5 Å": 0.0, "beyond": 0.01}, "included_correction_for_periodic_images_eV": 0.0, "near_atoms_angstrom": {"H126": [0.12, 0.44, 0.15], "O125": [-0.12, -0.44, -0.15], "Si142": [0.17, -1.73, 0.75], "O193": [0.81, 2.29, 0.69], "O250": [1.67, -1.77, 1.33], "O217": [-0.81, -1.82, 2.05], "O227": [2.02, 1.61, -1.57], "O188": [-0.01, -3.03, -0.2], "Si156": [1.91, 2.73, -0.43], "O200": [-3.06, -1.27, 0.96], "O197": [-2.3, -1.08, -2.66], "Si174": [0.39, 3.07, 2.06], "O219": [2.3, 0.06, 3.07], "Si165": [-2.4, -2.12, 2.14], "O214": [-2.78, 1.55, -2.3], "O196": [-1.21, 3.26, 2.06], "O273": [0.84, 2.22, 3.34], "O203": [-1.14, 3.61, -1.69], "H124": [-0.35, -2.46, -3.44]}}], "hydrogen's_vibrations_in_r²SCAN": {"charge": "0", "stretches_with_only_that_bond's_atoms_moving_per_cm": [{"bond": "O125–H126", "length_angstrom": 0.964, "with_H": {"harmonic": 3748, "anharmonic_fundamental": 3547}, "with_D": {"harmonic": 2728, "anharmonic_fundamental": 2622}}], "harmonic_modes_of_its_H_with_all_other_atoms_held_per_cm": [462, 843, 3639], "their_zero_point_energy_eV": {"H": 0.306, "D": 0.217}}, "higher_forms_with_the_passivant": {"charge 0": {"r²SCAN": [{"eV_higher": 0.04, "net_spin_moment_mu_B": 0}]}}, "run_times": ["r²SCAN relaxation in our DFT code, 37 runs (279 to 281 atoms): 51 to 1,765 s each on 16 vCPUs (AMD EPYC, AMD EPYC 9755, Intel Xeon).", "search of the defect's forms with the learned potential PET-MAD, 4 runs (279 to 281 atoms): 122 to 679 s each on 16 vCPUs (AMD EPYC, Intel Xeon).", "r²SCAN single point with a search for lower states in our DFT code, 6 runs (279 to 281 atoms): 129 to 298 s each on 16 vCPUs (AMD EPYC, Intel Xeon).", "r²SCAN rough single points on the proposed forms in our DFT code, 9 runs (279 to 281 atoms): 90 to 294 s each on 16 vCPUs (AMD EPYC, AMD EPYC 9755, Intel Xeon, Intel Xeon 6975P-C).", "HSE06 relaxation in our DFT code, 6 runs (279 to 281 atoms): 296 to 778 s each on 16 vCPUs (AMD EPYC, AMD EPYC 9R45, Intel Xeon).", "HSE06 single point with a search for lower states in our DFT code, 2 runs (279 to 280 atoms): 40 to 76 s each on one H100.", "HSE06 relaxation in our DFT code (279 atoms): 56 s on one H200.", "HSE06 relaxation in our DFT code (279 atoms): 33 s on one H100.", "HSE06 single point with a search for lower states in our DFT code (279 atoms): 39 s on one H200.", "HISS single point with a search for lower states in our DFT code, 3 runs (279 to 280 atoms): 61 to 93 s each on one H200.", "TASK single point with a search for lower states in our DFT code, 3 runs (279 to 280 atoms): 126 to 1,086 s each on 16 vCPUs (AMD EPYC).", "relaxations with a learned potential, and not DFT, 7 runs (280 to 281 atoms): 4 to 19 s each on one shared H100.", "HSE06 single point with a search for lower states in our DFT code, 4 runs (280 to 281 atoms): 786 to 3,395 s each on 32 vCPUs (AMD EPYC, Intel Xeon).", "HISS single point with a search for lower states in our DFT code (280 atoms): 832 s on 32 vCPUs (AMD EPYC).", "r²SCAN displacements of hydrogen in our DFT code (280 atoms): 606 s on 16 vCPUs (Intel Xeon).", "HSE06 relaxation in our DFT code (281 atoms): 2,543 s on 32 vCPUs (Intel Xeon)."]}